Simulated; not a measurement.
{"formula": "Cr", "space_group": "Im-3m", "property": "phonon spectrum", "method": {"name": "harmonic phonons by finite displacements in r²SCAN", "program": "The DFT code for the forces and phonopy 4.13 for the interpolation, with our own scripts for the force constants and sums", "known_error": "In our tests on crystals that r²SCAN makes magnetic metals, the highest optical frequency at Γ, without any longitudinal shift, was typically 4% from the measured one and at worst 19% (12 crystals), but it gave a stable ferromagnet (hcp Co) a large imaginary mode in two programs."}, "notes": ["The force constants are from frozen waves at 14 distinct wavevectors, on a superlattice that is at least 11 Å across.", "The electrons are smeared by 0.15 eV, which weakens any anomaly that comes from the Fermi surface.", "The sums over the modes are given whether or not the crystal survives to each temperature, and leave out anharmonicity, thermal expansion, the electrons' part and the spins' part.", "The k-points can move a metal's low modes far: in our tests a denser mesh raised one by half in one metal, and made a large imaginary one real in another.", "An instability that the Fermi surface causes between the calculated wavevectors could be missed, as could a weak one to a uniform strain.", "The Debye temperature is that of a Debye spectrum with the same mean frequency, and can lie far from the usual one, which rests on the sound waves.", "The dispersion's lines are in the reciprocal axes of the conventional cell, and run from Γ up to the wave that doubles the primitive cell. A point with * is interpolated, which is least sure for the lowest branches, and can make a real mode imaginary.", "The remaining notes are on the crystal's structure and ground state.", "r²SCAN can give a metal moments that are too large, or that the real one lacks, and can choose the wrong order.", "r²SCAN's large moments on Cr made several metals' volumes over 5% too large in our tests."], "caution": "The crystal's structure or ground state is in some doubt; see the notes after the results.", "structure": {"cell": {"a": 2.961}, "sites": [["Cr", "2a", 0, 0, 0]], "relaxed_in": "r²SCAN", "starting_structure": "a measured one from the Crystallography Open Database"}, "values": {"has_imaginary_modes": false, "highest_frequency_cm-1": 308, "frequencies_at_zone_boundary_cm-1": {"N": [219, 237, 308], "H": [247, 247, 247]}, "dispersion_cm-1": {"(ζ, 0, 0)": {"ζ = 0": [0, 0, 0], "ζ = 1/4": [114, 114, 175], "ζ = 1/2": [201, 201, 275], "ζ = 3/4": [236, 236, 274], "ζ = 1": [247, 247, 247]}, "(ζ, ζ, 0)": {"ζ = 0": [0, 0, 0], "ζ = 1/8*": [80, 87, 124], "ζ = 1/4": [152, 165, 225], "ζ = 3/8*": [201, 218, 287], "ζ = 1/2": [219, 237, 308]}, "(ζ, ζ, ζ)": {"ζ = 0": [0, 0, 0], "ζ = 1/4": [197, 197, 245], "ζ = 1/2": [286, 286, 286], "ζ = 3/4": [242, 271, 271], "ζ = 1": [247, 247, 247]}}, "density_of_states": {"bin_width_cm-1": 20, "percent_of_modes": [0, 0, 0, 0, 1, 1, 2, 3, 4, 6, 11, 21, 19, 12, 17, 2]}, "mean_frequency_cm-1": 236, "debye_temperature_of_the_mean_frequency_K": 453, "widest_gap_cm-1": 0, "zero_point_energy_meV_per_atom": 43.9, "vibrational_free_energy_meV_per_atom": {"50 K": 44, "100 K": 43, "200 K": 32, "298 K": 12, "600 K": -90, "1000 K": -284}, "vibrational_entropy_J_per_K_mol_atoms": {"50 K": 0.6, "100 K": 4.5, "200 K": 15.2, "298 K": 23.7, "600 K": 40.1, "1000 K": 52.6}, "isochoric_heat_capacity_J_per_K_mol_atoms": {"50 K": 2.0, "100 K": 10.5, "200 K": 19.6, "298 K": 22.3, "600 K": 24.3, "1000 K": 24.7}, "isochoric_specific_heat_at_298_K_J_per_g_K": 0.43, "mean_on_site_force_constant_N_per_m": {"Cr": 177}, "rms_displacement_along_one_axis_at_298_K_Å": {"Cr": 0.059}, "rms_displacement_along_one_axis_at_0_K_Å": {"Cr": 0.038}}, "measured": ["The measured heat capacity is 23.4 J/(K·mol of atoms), at 298 K, from a thermochemical table (quoted by the CRC Handbook of Chemistry and Physics, 2000).", "The measured standard entropy is 23.8 J/(K·mol of atoms), at 298 K, from a thermochemical table (quoted by the CRC Handbook of Chemistry and Physics, 2000).", "A measured heat capacity is at constant pressure, and so tends to lie above one at constant volume. It also includes any share of the spins and of the conduction electrons.", "A measured entropy includes any share of the spins and of the conduction electrons, and what expansion adds, which a value at a fixed volume leaves out.", "Measured: Debye temperature 630 K (low-temperature value).", "Measured: Debye temperature 630 K (bcc).", "Measured: heat capacity 23.9 J/(mol K) (300 K).", "Measured: heat capacity 23.3 J/(K·mol of atoms) (300 K, bulk).", "Measured: standard entropy 23.8 J/(mol K) (bcc, 298 K)."], "ground_state": {"method": "r²SCAN", "program": "dft", "energy_above_hull_meV_per_atom": 0, "magnetic_order": "antiferromagnetic"}, "notes_on_the_results": {"notes": ["The zone's boundary is listed only where a wave doubles the cell. The softest mode there moves the atoms mostly across the wavevector.", "The spectrum has no gap wider than 6 cm⁻¹.", "The forces are those of its calculated antiferromagnetic order at 0 K.", "The remaining notes are on the crystal's structure and ground state.", "Its volume ends 8% larger than in the measured structure from which it began, which is beyond the usual error.", "Learned potentials relaxed some other structures of this formula and put them higher, and DFT didn't calculate them, so one may still be lower."]}, "run_times": {"this_property": ["r²SCAN single point, 3 runs (2 atoms, 8,192 k-points, spin-polarised): 5 to 14 s each on 4 vCPUs, summing to 27 s.", "r²SCAN single point, 13 runs (spin-polarised): from 49 s (4 atoms, 4,096 k-points) to 9.4 min (8 atoms, 2,048 k-points) on 16 vCPUs, summing to 45 min.", "phonopy, phonon spectrum and thermal properties from given force constants (1 atom): 3 s on 4 vCPUs (AMD EPYC).", "phonopy, phonon density of states from given force constants (1 atom): 3 s on 4 vCPUs (AMD EPYC).", "phonopy, phonon dispersion from given force constants (1 atom): 3 s on 4 vCPUs (AMD EPYC).", "Together these used 12 vCPU-hours."]}}